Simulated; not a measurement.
{"defect": "a vacancy of O", "place": "4.3 Å into the amorphous SiO₂ from interface 1, β-Ga₂O₃(010) under amorphous SiO₂", "stack": "amorphous SiO₂ on β-Ga₂O₃(010)", "series": ["the O vacancy in a stack of amorphous SiO₂ on β-Ga₂O₃(010), by its depth at interface 1, β-Ga₂O₃(010) under amorphous SiO₂"], "model": "The clean cell has 280 atoms and is 12.2 × 11.6 Å in the plane. It repeats 12 Å of β-Ga₂O₃ and 13 Å of amorphous SiO₂, with no vacuum. The periodic stack has 12 Å of β-Ga₂O₃(010), at its own lattice, and 13 Å of amorphous SiO₂, with two abrupt interfaces and no hydrogen. The glass was melted and quenched between the crystal's faces, with springs to keep the crystal whole, on the learned potential NEP89, and then annealed on the learned potential PET-MAD, while a restraint kept the layers from polarising along the normal. This one was chosen from 10 that r²SCAN relaxed, by their energies, gaps, built-in fields and odd coordinations. r²SCAN aged it by keeping whichever of 350 local disturbances lowered it, and relaxed its atoms and its period. In r²SCAN the clean stack has filled states on the interfaces' O up to 0.9 eV over the crystal's valence edge, which can take a hole from a defect. It is one model of many possible local structures.", "method": "Plane-wave PAW DFT in our DFT code, with waves that fade out about a cutoff of 510 eV and end at 561, the one k-point (¼, ¼, ¼) and 0.01 eV of Gaussian smearing. The meta-GGA r²SCAN and the screened hybrid HSE06 each relaxed all the atoms, at a fixed lattice. The learned potential PET-MAD, which knows no charge, relaxed 48 starts near this site and proposed 13 forms. Rough neutral single points, and then the relaxed states' orbitals, suggested which charges could be stable with the Fermi level between about -0.4 and 5.8 eV on HSE06's scale below. No charge past ±4 was tried, nor past ±2 in a cell that differs from the clean one only by an O atom or an added H. r²SCAN relaxed the likeliest forms, and some that were built by rule, with the charge +2, +1 or 0. In each charge that it held, it also relaxed any new form among the lowest two that another learned potential found from those forms and 32 or more distortions. That search had two rounds, whose starts and forms are counted together, repeats included. The second had more and other distortions, and handed up to twice as many forms to r²SCAN. HSE06 relaxed the lowest of them and further starts, with the charge +2, +1 or 0. Each charge's lowest state was then solved again, in every functional, with a free spin and a search for lower electronic states. A charge counts only if it stays at the defect. Its periodic images are removed by this study's own solution of Komsa and Pasquarello's model, with a Gaussian charge and a fitted dipole between layers of calculated permittivity, lined up at the far atoms. As a check, HSE06 relaxed each state again in a cell of twice the area, without that search. A layer's band edges are calculated apart, in the same functional on a k-mesh, and lined up by the potential at its inner atoms. They are the bulk material's, and lack a thin layer's confinement, though a monolayer's are those of the lone sheet. A crystal's have r²SCAN's shift from spin–orbit coupling, which nothing else has, and a glass's lie in the tails of its bands. No energy has vibrations or temperature.", "known_errors": "Against 10 measured levels of dangling bonds at Si and SiC under SiO₂, HSE06 was 0.58 eV off on average (28% of the gap). That failed our check, as it did no better between like cases than predicting no change. On Si its +1/0 levels were on average 0.31 eV too low (28%), and its 0/−1 levels 0.13 eV too high (12%). On SiC those of a C adatom over a second-layer C, which may not be the measured centre, were 2.01 eV too high (62%). Against 46 measured levels of main-group defects in bulk crystals, placed in the middle of such stacks' channels, HSE06 gave a value for 43, and was 0.13 eV off on average (7% of the gap). That missed our marks, but beat predicting no change between like cases. Against 24 measured levels of transition metals placed likewise, HSE06 was 0.18 eV off on average (13% of the gap). That passed our check. Against 9 measured levels in insulators, which are less surely assigned, HSE06 gave a value for 7, and was 0.54 eV off on average (8% of the insulator's calculated gap), mostly too low. That missed our marks, but beat predicting no change between like cases. Against 36 measured valence offsets at insulators, HSE06 was 0.73 eV off on average (36% of their size), mostly too low. That missed our marks, but beat predicting no change between like cases. HSE06's isotropic hyperfine couplings were a median of 22% from 9 measured ones. That missed our marks, but beat predicting no change between like cases. This stack's HSE06 barrier for holes from β-Ga₂O₃ into amorphous SiO₂, as a mean over its interfaces, is 0.86 eV (86%) under the median of 3 laboratories' measurements, which span 0.8 eV. A 4×4 k-mesh moved r²SCAN's formation energies of seven defects by up to 0.03 eV (about 1%) in a stack on Si that is 12 Å wide, and a Si vacancy's by 0.18 eV (about 5%) in one of 11 Å. The search for forms had one round unless the method says two, and it can miss a lower one, above all in a glass. After one round, a harder search put some charge over 0.1 eV lower in r²SCAN in 18 of 70 random defects, by 0.55 eV on average (19% of those formation energies) and up to 1.3. After two, a third round did so in 8 of 50 others, by 0.47 eV on average (23% of those formation energies) and up to 1.0. A state with fewer than two unpaired electrons had our DFT code's light search for lower electronic states, and its standard one lowered none of 180 such states. In 139 defects, VASP's r²SCAN levels on the same structures differed by 0.02 eV on average (0.8% of the first layer's HSE06 gap).", "notes": ["In r²SCAN charge +2 lies 0.33 eV lower, by its relaxation alone, once the defect has moved to a site nearby, which isn't counted here.", "A cell of twice the area moves HSE06's energy of charge +2 by +0.24 eV, so the values aren't converged to better than that.", "The defect may have further levels in its own layer's wider gap, since a charge whose orbital lies in the bands of β-Ga₂O₃ can't be kept on it here."], "conventions": "Edges, levels and orbitals count from each functional's own valence edge of β-Ga₂O₃, where that layer comes nearest to the defect. A formation energy has the Fermi level there, and exchanges atoms with O₂ molecules. Atoms keep their numbers in the clean stack. The near atoms' places count from the defect's centre, with z across the layers. Each is at its periodic image nearest that, so a bond may cross the cell's edge. An IAO charge is an atom's charge in our DFT code's intrinsic atomic orbitals. A distortion includes any shift of whole layers against each other, which so small a cell can exaggerate.", "the_site_in_the_clean_stack_in_HSE06": {"atoms": [{"atom": "O272", "bonds_angstrom": ["Si 1.606", "Si 1.613"], "bond_angles_degrees": [129.9], "iao_charge": -0.92}], "distances_between_its_neighbours_angstrom": [2.92]}, "band_edges_eV": {"HSE06": {"β-Ga₂O₃": {"valence": 0.0, "conduction": 4.19}, "amorphous SiO₂": {"valence": -0.35, "conduction": 7.12}}, "HISS": {"β-Ga₂O₃": {"valence": 0.0, "conduction": 5.35}, "amorphous SiO₂": {"valence": -0.37, "conduction": 8.17}}, "TASK": {"β-Ga₂O₃": {"valence": 0.0, "conduction": 4.22}, "amorphous SiO₂": {"valence": -0.42, "conduction": 8.07}}, "r²SCAN": {"β-Ga₂O₃": {"valence": 0.0, "conduction": 3.02}, "amorphous SiO₂": {"valence": -0.36, "conduction": 6.01}}, "G₀W₀ from HSE06, in the bulk crystal, on HSE06's scale, with no like correction to the defect's levels": {"known_error": "G₀W₀'s edges aren't shown to be better than the hybrids'. It has no vertex terms or vibrations, its gap of Si is 1.41 eV, or 26% over the 1.12 measured at room temperature, and a start from r²SCAN made seven crystals' gaps 6 to 15% narrower.", "β-Ga₂O₃": {"valence": -1.09, "conduction": 4.38}}}, "lowest held charges as the Fermi level rises through the gap of β-Ga₂O₃": {"HSE06": ["+2", "0"], "HISS": ["+2", "0"], "TASK": ["+2", "0"], "r²SCAN": ["+2", "0"]}, "charge_transition_levels": [{"charges": "+2/+1", "eV": {"HSE06": 3.29, "HISS": 3.96, "TASK": 2.33, "r²SCAN": 2.26}, "against β-Ga₂O₃": {"in the gap": ["HSE06", "HISS", "TASK", "r²SCAN"]}, "in_HSE06": {"both_charges_can_be_the_lowest": false, "mass_weighted_distortion_angstrom_root_u": 19.0, "note": "The two charges differ in their bonds, so the distortion and any relaxation energy include that rebonding, which may have a barrier.", "from the edges of β-Ga₂O₃, eV": {"over_valence": 3.29, "under_conduction": 0.91}, "from the edges of amorphous SiO₂, eV": {"over_valence": 3.64, "under_conduction": 3.83}, "eV in a cell of twice the area": 3.14}}, {"charges": "+2/0", "eV": {"HSE06": 2.28, "HISS": 2.95, "TASK": 1.51, "r²SCAN": 1.39}, "against β-Ga₂O₃": {"in the gap": ["HSE06", "HISS", "TASK", "r²SCAN"]}, "in_HSE06": {"both_charges_can_be_the_lowest": true, "mass_weighted_distortion_angstrom_root_u": 19.5, "note": "The two charges differ in their bonds, so the distortion and any relaxation energy include that rebonding, which may have a barrier.", "from the edges of β-Ga₂O₃, eV": {"over_valence": 2.28, "under_conduction": 1.91}, "from the edges of amorphous SiO₂, eV": {"over_valence": 2.63, "under_conduction": 4.84}, "eV in a cell of twice the area": 2.18}}, {"charges": "+1/0", "eV": {"HSE06": 1.27, "HISS": 1.93, "TASK": 0.7, "r²SCAN": 0.53}, "against β-Ga₂O₃": {"in the gap": ["HSE06", "HISS", "TASK", "r²SCAN"]}, "in_HSE06": {"both_charges_can_be_the_lowest": false, "mass_weighted_distortion_angstrom_root_u": 2.6, "from the edges of β-Ga₂O₃, eV": {"over_valence": 1.27, "under_conduction": 2.92}, "from the edges of amorphous SiO₂, eV": {"over_valence": 1.63, "under_conduction": 5.85}, "at the fixed atoms of charge +1": {"vertical_level_eV": 3.35, "relaxation_energy_eV": 2.07}, "eV in a cell of twice the area": 1.23}}], "U = E(q+1) + E(q−1) − 2E(q), in eV, by q": {"+1": {"HSE06": -2.01, "HISS": -2.03, "TASK": -1.63, "r²SCAN": -1.72}}, "charge_states": [{"charge": "+2", "formation_energy_eV": {"HSE06": 0.44, "HISS": -0.46, "r²SCAN": 2.43}, "in_HSE06": {"net_spin_moment_mu_B": 0, "atoms": [{"atom": "Si171", "bonds_angstrom": {"O204": 1.561, "O159": 1.581, "O274": 1.603, "O158": 1.824}, "bond_angles_degrees": [99.8, 106.5, 109.1, 110.6, 111.6, 117.6], "iao_charge": 1.83, "iao_charge_in_the_clean_stack": 1.83}, {"atom": "Si168", "bonds_angstrom": {"O271": 1.606, "O160": 1.607, "O240": 1.669, "O144": 1.672}, "bond_angles_degrees": [88.6, 106.6, 107.6, 108.2, 122.5, 123.6], "iao_charge": 1.84, "iao_charge_in_the_clean_stack": 1.84}, {"atom": "Ga64", "bonds_angstrom": {"O216": 1.814, "O220": 1.827, "O133": 1.907, "O113": 1.934}, "bond_angles_degrees": [82.8, 89.3, 99.0, 104.0, 108.5, 151.6], "iao_charge": 1.21, "iao_charge_in_the_clean_stack": 1.19}, {"atom": "O144", "bonds_angstrom": {"Si168": 1.672, "Si189": 1.677}, "bond_angles_degrees": [90.6], "iao_charge": -0.93, "iao_charge_in_the_clean_stack": -0.89}], "distances_across_the_defect_angstrom": {"Si171–Si168": 4.77}, "new_bonds_angstrom": {"O144–Si168": 1.67, "O158–Si171": 1.82}, "broken_bonds_angstrom": {"Ga64–O144": 3.22}, "largest_move_of_a_host_atom_angstrom": {"within 5 Å": 1.63, "beyond": 0.47}, "included_correction_for_periodic_images_eV": 0.49, "near_atoms_angstrom": {"O240": [-1.23, 0.59, -1.76], "Si168": [-1.98, -0.76, -1.14], "O264": [-0.93, -0.37, 2.43], "O271": [-2.58, -0.37, 0.3], "O160": [-1.23, -2.18, -0.99], "O274": [2.6, -1.13, 0.31], "O204": [0.76, -2.93, 0.45], "Si198": [-2.44, -0.07, 1.89], "Si171": [1.89, -2.21, 1.26], "O247": [0.26, 3.08, 1.36], "O159": [1.34, -1.71, 2.65], "Si184": [-0.43, -3.47, -0.47], "Si181": [-0.24, -1.66, 3.11], "O218": [-0.33, 3.61, -1.17], "Si189": [-2.13, 0.52, -3.14], "Si166": [-0.74, 3.83, 0.35], "O144": [-2.89, -0.85, -2.54], "O279": [-1.07, -2.9, 2.53], "Si193": [4.21, -0.79, 0.33], "O158": [3.07, -3.58, 1.45], "O220": [-0.3, -2.09, -5.17], "O216": [-2.13, -3.88, -3.69], "Ga64": [-2.03, -2.67, -5.04], "O133": [-2.84, -1.48, -6.29], "O113": [-1.76, -3.76, -6.62]}}, "change of HSE06's formation energy in a cell of twice the area, eV": 0.24, "higher_forms_without_the_electronic_search": {"r²SCAN": [{"eV_higher": 0.51, "net_spin_moment_mu_B": 0, "new_bonds_angstrom": {"O144–Si168": 1.67}, "broken_bonds_angstrom": {"Ga64–O144": 3.23}}, {"eV_higher": 0.94, "net_spin_moment_mu_B": 0, "new_bonds_angstrom": {"O158–Si171": 1.81}, "broken_bonds_angstrom": {"Ga7–O234": 2.44}}]}}, {"charge": "+1", "formation_energy_eV": {"HSE06": 3.73, "HISS": 3.51, "r²SCAN": 4.68}, "in_HSE06": {"net_spin_moment_mu_B": 1, "atoms": [{"atom": "Si171", "bonds_angstrom": {"O274": 1.589, "O159": 1.592, "O204": 1.597}, "bond_angles_degrees": [109.1, 114.3, 120.5], "iao_charge": 1.58, "iao_charge_in_the_clean_stack": 1.83}, {"atom": "Si168", "bonds_angstrom": {"O271": 1.582, "O240": 1.583, "O160": 1.605}, "bond_angles_degrees": [115.1, 116.2, 119.4], "iao_charge": 1.64, "iao_charge_in_the_clean_stack": 1.84}], "distances_across_the_defect_angstrom": {"Si171–Si168": 2.74}, "largest_move_of_a_host_atom_angstrom": {"within 5 Å": 0.65, "beyond": 0.69}, "hirshfeld_spins": {"Si171": 0.32, "Si168": 0.28, "O160": 0.07, "O271": 0.07}, "hyperfine_couplings_MHz": [{"atom": "Si171", "isotope": "Si-29", "isotropic": -267.3, "principal_values": [-325.7, -238.3, -237.8]}, {"atom": "Si168", "isotope": "Si-29", "isotropic": -190.6, "principal_values": [-234.5, -169.0, -168.3]}, {"atom": "O271", "isotope": "O-17", "isotropic": -39.1, "principal_values": [-63.2, -27.2, -26.8]}, {"atom": "O159", "isotope": "O-17", "isotropic": -19.8, "principal_values": [-41.3, -9.2, -8.9]}], "localised_orbitals": [{"eV": -0.36, "spin": "up", "filling": 1.0, "share_on_the_near_atoms": 0.4, "largest_shares": {"Si171": 0.11, "Si168": 0.09, "O140": 0.05, "O97": 0.04}}, {"eV": 2.42, "spin": "down", "filling": 0.0, "share_on_the_near_atoms": 0.97, "largest_shares": {"Si171": 0.31, "Si168": 0.27, "O271": 0.07, "O160": 0.07}}], "included_correction_for_periodic_images_eV": 0.19, "near_atoms_angstrom": {"Si171": [0.97, -0.99, 0.63], "Si168": [-1.44, -0.65, -0.63], "O274": [2.18, -0.26, -0.09], "O271": [-2.21, -0.14, 0.65], "O159": [0.69, -0.76, 2.18], "O240": [-1.52, 0.32, -1.89], "O204": [0.85, -2.55, 0.3], "O160": [-1.41, -2.23, -0.86], "O247": [0.14, 2.84, 1.46], "Si184": [-0.35, -3.41, -0.4], "Si181": [-0.46, -1.42, 3.17], "Si198": [-2.76, 0.06, 2.19], "O264": [-1.6, -0.28, 3.25], "O218": [-0.34, 3.51, -1.07], "O279": [-1.12, -2.68, 2.45], "Si166": [-0.79, 3.71, 0.45], "Si193": [3.78, -0.43, 0.27]}}, "change of HSE06's formation energy in a cell of twice the area, eV": 0.09, "higher_forms_without_the_electronic_search": {"r²SCAN": [{"eV_higher": 0.23, "net_spin_moment_mu_B": 1, "new_bonds_angstrom": {"Si168–O204": 1.76}}, {"eV_higher": 0.42, "net_spin_moment_mu_B": 1, "new_bonds_angstrom": {"O160–Si171": 1.78}}, {"eV_higher": 0.45, "net_spin_moment_mu_B": 1, "new_bonds_angstrom": {"Si168–O204": 1.78}}, {"eV_higher": 0.69, "net_spin_moment_mu_B": 1, "new_bonds_angstrom": {"O160–Si171": 1.77}}]}}, {"charge": "0", "formation_energy_eV": {"HSE06": 5.01, "HISS": 5.44, "r²SCAN": 5.22}, "in_HSE06": {"net_spin_moment_mu_B": 0, "atoms": [{"atom": "Si171", "bonds_angstrom": {"O274": 1.623, "O159": 1.638, "O204": 1.645, "Si168": 2.346}, "bond_angles_degrees": [95.5, 102.2, 109.1, 112.9, 112.9, 120.9], "iao_charge": 1.36, "iao_charge_in_the_clean_stack": 1.83}, {"atom": "Si168", "bonds_angstrom": {"O271": 1.627, "O240": 1.63, "O160": 1.658, "Si171": 2.346}, "bond_angles_degrees": [93.0, 107.3, 108.6, 110.1, 112.3, 124.4], "iao_charge": 1.4, "iao_charge_in_the_clean_stack": 1.84}], "distances_across_the_defect_angstrom": {"Si171–Si168": 2.35}, "new_bonds_angstrom": {"Si168–Si171": 2.35}, "largest_move_of_a_host_atom_angstrom": {"within 5 Å": 0.63, "beyond": 0.64}, "localised_orbitals": [{"eV": 0.71, "spin": "both", "filling": 1.0, "share_on_the_near_atoms": 0.81, "largest_shares": {"Si171": 0.21, "Si168": 0.2, "O271": 0.08, "O159": 0.08}}], "included_correction_for_periodic_images_eV": 0.0, "near_atoms_angstrom": {"Si171": [0.83, -0.9, 0.47], "Si168": [-1.24, -0.58, -0.58], "O274": [2.19, -0.24, -0.14], "O271": [-2.29, -0.1, 0.56], "O159": [0.75, -0.78, 2.1], "O240": [-1.46, 0.32, -1.92], "O204": [0.88, -2.53, 0.25], "O160": [-1.43, -2.2, -0.89], "O247": [0.15, 2.86, 1.46], "Si184": [-0.36, -3.35, -0.42], "Si181": [-0.4, -1.37, 3.09], "Si198": [-2.74, 0.06, 2.1], "O264": [-1.56, -0.25, 3.16], "O218": [-0.34, 3.52, -1.07], "Si193": [3.74, -0.44, 0.26], "O279": [-1.11, -2.67, 2.47], "Si166": [-0.79, 3.72, 0.46]}}, "change of HSE06's formation energy in a cell of twice the area, eV": 0.04}], "to_add_to_HSE06's_formation_energies_eV": {"with O from amorphous SiO₂ that is in equilibrium with the element Si": -4.29}, "agreement_of_the_functionals": {"formation_energies_of_one_sign": "2 of 3"}, "run_times": ["r²SCAN relaxation in our DFT code, 17 runs (279 to 280 atoms): 73 to 1,777 s each on 16 vCPUs (AMD EPYC, Intel Xeon).", "search of the defect's forms with the learned potential PET-MAD, 2 runs (279 atoms): 268 to 320 s each on 16 vCPUs (AMD EPYC).", "r²SCAN single point with a search for lower states in our DFT code, 4 runs (279 to 280 atoms): 136 to 612 s each on 16 vCPUs (AMD EPYC, Intel Xeon 6975P-C, Intel Xeon Platinum 8259CL).", "r²SCAN rough single points on the proposed forms in our DFT code, 4 runs (279 atoms): 98 to 322 s each on 16 vCPUs (AMD EPYC, Intel Xeon).", "relaxations with a learned potential, and not DFT, 6 runs (279 atoms): 4 to 17 s each on one shared H100.", "HSE06 relaxation in our DFT code, 3 runs (279 to 280 atoms): 458 to 521 s each on 16 vCPUs (AMD EPYC).", "HSE06 single point with a search for lower states in our DFT code, 4 runs (279 to 280 atoms): 726 to 3,493 s each on 32 vCPUs (AMD EPYC, Intel Xeon).", "HSE06 relaxation in our DFT code (279 atoms): 612 s on 32 vCPUs (Intel Xeon).", "HISS single point with a search for lower states in our DFT code, 3 runs (279 atoms): 53 to 114 s each on one H100.", "HISS single point with a search for lower states in our DFT code (280 atoms): 731 s on 32 vCPUs (AMD EPYC).", "TASK single point with a search for lower states in our DFT code, 3 runs (279 atoms): 13 to 21 s each on one H100.", "TASK single point with a search for lower states in our DFT code (280 atoms): 152 s on 16 vCPUs (AMD EPYC).", "HSE06 single point with a search for lower states in our DFT code (279 atoms): 42 s on one H100.", "r²SCAN relaxation in our DFT code (280 atoms): 20 s on one H100.", "HSE06 relaxation in our DFT code, 4 runs (559 to 560 atoms): 33 to 102 s each on one H100."]}